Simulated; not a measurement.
{"series": "The residual resistivity of PtSi (MnP type) as it loses its order", "what_changes": "the long-range chemical order, and lastly the lattice", "about": "These values are gathered from the members' own records, and the series may have further members that aren't given here. A pair of members is compared in the methods that have both. The methods disagree on it if two put it in opposite orders, each by more than any stated margin, and it's otherwise too close to tell if one is within that margin. Signs are counted likewise. A percentage is null where the mean size is within the margin. Agreement between methods doesn't show that they're right.", "quantities": [{"quantity": "the residual resistivity, in µΩ·cm", "methods_and_checks": [{"for": ["an order of 0.90", "an order of 0.76", "an order of 0.50"], "about": "The Kubo–Greenwood formula on plane-wave DFT in VASP, with our own extrapolation from an added scattering rate η to none, in three random supercells of about 200 sites, with their atoms at rest after relaxations by a learned potential and then PBEsol. The cells' scatter leaves a value unsure by several per cent or more, in all the methods alike, so close members' order is unsure. We didn't calculate whether a crystal would hold so much disorder. We compared about 680 of our results with about 3 defects for each 100 sites, in PBEsol, with the dilute limit by another method and program, which they needn't match exactly. In hosts with ample carriers, about 530 defects with no spin gave a median of 0.99 times that limit, with four fifths between 0.78 and 1.22 times, and all between 0.3 and 2.5. Another 70 weak scatterers, whose limit is under 5 µΩ·cm, gave 0.8 to 2.3 times, and 34 that were run with spin 0.2 to 1.9. In semimetals and other hosts with few carriers, 46 gave 0.1 to 3.3 times. That leaves out the cases that we call unresolved and ten whose guests lay in another place, and no larger amount was compared. The functionals share these errors, so their spread is no bound on them. This method narrowly passed its lab check on crystals. r²SCAN (or PBEsol, for three with moments) was off by a factor of 1.32 on average, where our limit for passing is 1.35, against the measured residual resistivities of 21 crystals with 2 to 26% of vacancies or solutes. It gave 0.6 to 1.3 times the measured value, but 3.5 times for one nitride whose perfect crystal is unstable. It put in the right order all ten pairs that differ only in amount, and whose measured values differ by over 20%. None had interstitials or exchanged atoms, and none was of NiAl, TiN, Ru, Mo, Rh or Ir."}, {"for": ["amorphous"], "about": "The Kubo–Greenwood formula on plane-wave DFT in VASP, with our own extrapolation from an added scattering rate η to none, in three glasses of about 140 atoms that a learned potential quenched, with their atoms at rest after relaxations by a learned potential and then PBEsol. The cells' scatter leaves a value unsure by several per cent or more, in all the methods alike, so close members' order is unsure. We haven't tested the size of the glass's cell, or the speed of its quench. This method missed its lab check on glasses. r²SCAN (or PBEsol, for one with moments) was off by a factor of 1.5 on average, where our limit for passing is 1.35, against the measured resistivities of 14 amorphous alloys of transition metals with Si, Al or N. It was too low for 12 of them, and sevenfold too low for the richest in Si. It also put two of Ti with Si in the wrong order, among three pairs that differ only in composition. All were of two elements, only one had N, and none had Cu, Ru, Rh, Ir, B, C, O or two transition metals."}], "members": [{"member": "an order of 0.90", "note": "Even with no defects, the shaken crystal's atoms ended 0.10 Å (rms) from the sites that another functional gave, so the host is unstable, or its structure depends on the functional. Its own distortion is in these values and in the perfect crystal's. In our other runs, in r²SCAN, this crystal distorted throughout a point defect's cell, so part of the value may come from the host's own distortion.", "r²SCAN": 120.0, "PBEsol": 120.0, "LDA": 121.0}, {"member": "an order of 0.76", "note": "Even with no defects, the shaken crystal's atoms ended 0.10 Å (rms) from the sites that another functional gave, so the host is unstable, or its structure depends on the functional. Its own distortion is in these values and in the perfect crystal's. In our other runs, in r²SCAN, this crystal distorted throughout a point defect's cell, so part of the value may come from the host's own distortion. In the relaxation up to 12% of a cell's atoms on sites moved by over 0.6 Å, so the lattice has partly rebuilt itself, and the name says only how it began. A cell changed its shape by 4%, which a film's surroundings might not allow.", "r²SCAN": 213.0, "PBEsol": 204.0, "LDA": 202.0}, {"member": "an order of 0.50", "note": "Even with no defects, the shaken crystal's atoms ended 0.10 Å (rms) from the sites that another functional gave, so the host is unstable, or its structure depends on the functional. Its own distortion is in these values and in the perfect crystal's. In our other runs, in r²SCAN, this crystal distorted throughout a point defect's cell, so part of the value may come from the host's own distortion. In the relaxation up to 60% of a cell's atoms on sites moved by over 0.6 Å, so the lattice has partly rebuilt itself, and the name says only how it began. A cell changed its shape by 8%, which a film's surroundings might not allow. A relaxation stopped early, with forces of up to 0.31 eV/Å and pressures of up to 0.2 GPa.", "r²SCAN": 199.0, "PBEsol": 191.0, "LDA": 190.0}, {"member": "amorphous", "r²SCAN": 213.0, "PBEsol": 205.0, "LDA": 204.0}], "agreement": {"margin": 2.0, "all methods": {"on_each_member's_sign": {"agree": 4, "disagree": 0}, "on_each_pair's_order": {"agree": 5, "disagree": 0, "too_close_to_tell": 1}}, "PBEsol against r²SCAN": {"on_each_member's_sign": {"agree": 4, "disagree": 0}, "on_each_pair's_order": {"agree": 5, "disagree": 0, "too_close_to_tell": 1}, "mean_difference": -6.25, "mean_absolute_difference_as_percent_of_the_mean_size": 3.4, "mean_absolute_difference_in_changes_between_members_as_percent_of_their_mean_size": 9.2}, "LDA against r²SCAN": {"on_each_member's_sign": {"agree": 4, "disagree": 0}, "on_each_pair's_order": {"agree": 5, "disagree": 0, "too_close_to_tell": 1}, "mean_difference": -7.0, "mean_absolute_difference_as_percent_of_the_mean_size": 4.0, "mean_absolute_difference_in_changes_between_members_as_percent_of_their_mean_size": 12.3}}}]}